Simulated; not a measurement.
{"formula": "Ba2AgRhO6", "space_group": "I4/m", "property": "magnetic ground state among collinear orders", "method": {"name": "r²SCAN", "program": "dft", "known_error": "On oxides and halides that come out as metals without a U in our tests, it told rightly whether a magnet has a net moment or is an antiferromagnet in 25 of 44, and gave moments to 32 of 38 that have no magnetic order. Its competing phases and elements may have used any of our builds. Put on one zero, their energies agreed within 0.13 meV per atom in nine of ten, but about one magnetic run in fifty ended in another state."}, "notes": ["The moments are spins alone, and a site's is that within a sphere whose radius is about 0.4 of its atom's shortest bond. That holds only a third to three quarters of a 4d or 5d ion's spin.", "A label such as O2 counts that element's sites, in the structure's order.", "The polarisation is averaged over about 0.1 eV.", "Without a U, r²SCAN can turn an insulating oxide or halide with moments into a metal.", "r²SCAN can give a metal moments that are too large, or that the real one lacks, and can choose the wrong order."], "caution": "Some of these results are doubtful; see the notes after them.", "values": {"magnetic_order": "ferromagnetic", "kind_of_order_is_decided_in_this_method": true, "net_moment_μB_per_formula_unit": 3.3, "magnetisation_T": 0.27, "site_moments_μB": {"Ag": 0.18, "Rh": 1.23, "O2": 0.22, "O1": 0.26}, "spin_polarisation_at_fermi_level_percent": 27, "list_of_orders_from_another_structure_or_filling": [{"order": "parallel spins (0.4 μB on Ag)", "energy_meV_per_magnetic_atom": 0}, {"order": "spins opposed in half of the Ag–Rh pairs at 4.15 Å, 3/5 of the Rh–Rh pairs at 5.84 Å and all at 5.92 Å", "energy_meV_per_magnetic_atom": 9.2}, {"order": "spins opposed in 2/5 of the Rh–Rh pairs at 5.84 Å and all at 5.92 Å (0.1 μB on Ag)", "energy_meV_per_magnetic_atom": 10.6}]}, "structure": {"cell": {"a": 5.663, "c": 8.865}, "sites": [["Ag", "2a", 0, 0, 0], ["Ba", "4d", 0, 0.5, 0.25], ["Rh", "2b", 0, 0, 0.5], ["O", "4e", 0, 0, 0.284], ["O", "8h", 0.2123, 0.3085, 0]], "relaxed_in": "r²SCAN", "starting_structure": "a calculated one from the Alexandria database"}, "ground_state": {"method": "r²SCAN", "program": "dft", "energy_above_hull_meV_per_atom": 49}, "notes_on_the_results": {"notes": ["By their coarse meshes of k-points, the list's energies can be several meV off.", "The runs in the list of orders had another structure, spin state or filling of the orbitals than the ground state, so their energies don't measure the coupling of its spins.", "The crystal's relaxation began in space group C2/m with 10 atoms in the primitive cell, and ended within 0.03 Å of the higher symmetry of space group I4/m.", "The pairs that O bridges at over 140° are Ag–O–Rh at 4.00 Å (158°) and 4.43 Å (180°).", "This is the lowest state found from 16 collinear starts. The list's distances and energies, per Ag or Rh atom, are from rougher runs with fewer k-points, on the structure to which parallel spins first relaxed. With the two compared states relaxed and with the full k-points, the best other state (spins opposed in 3/5 of the Rh–Rh pairs at 5.84 Å and all at 5.92 Å) lies 7.4 meV per Ag or Rh atom higher. The list leaves out further states, from +10.9 up.", "Parallel spins gain 28 meV per Ag or Rh atom by a distortion that changes the crystal's symmetry, to which an opposed order led, and the comparison allows for that.", "The ground state leaves out spin–orbit coupling, which is strong on Rh, and can change or remove the moments, and with them the order and any gap."]}}